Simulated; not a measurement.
{"formula": "Ti3TaC4", "space_group": "Pm-3m", "property": "thermal expansion", "method": {"name": "the quasi-harmonic approximation to first order (Grüneisen's relation), by finite displacements in r²SCAN", "program": "The DFT code for the forces and stresses, with our own scripts for the phonons and their sums", "known_error": "In our test of r²SCAN on 24 metals, mostly elements, the mean coefficient near 300 K was typically 10% from the measured one, and nine in ten were within 27%."}, "notes": ["The phonons are frozen waves at one special wavevector, in a supercell of 32 atoms, with the crystal pulled and pushed by up to 0.8%.", "The modes and the stiffness are kept as at 0 K, so above 300 K a real crystal's coefficient usually rises further than these do.", "The full quasi-harmonic approximation, which lets the crystal soften as it swells and here, as a simplification, takes each frequency as a straight line in the strain, is no surer than the first order.", "In our test, a finer set of wavevectors typically moved the Grüneisen parameter of a group of modes by under 0.1, but by up to 0.4, and its mean frequency by up to 6%.", "The listed modes are at the volume of 0 K, and their Grüneisen parameters are for pressure from all sides. A single mode's is less sure than a group's, above all at a low frequency.", "Left out are defects, melting and other changes of phase, and any anharmonicity beyond the modes' shift with strain.", "A mean coefficient is over the directions, and at one temperature unless a range is named. The bulk moduli are Reuss's bound. Those at 0 and 300 K are the static lattice's at those temperatures' volumes, so they have only the softening that comes from swelling. The modes are grouped by frequency, and their Grüneisen parameters are weighted by heat capacity. Those, the thermal pressures and any compliances are at the volume of 0 K with zero-point motion, and the mean coefficient is the thermal pressure over three times the modulus there.", "Wavevectors q are in the reciprocal axes of the conventional cell.", "The values leave out spin–orbit coupling."], "values": {"mean_linear_expansion_at_300_K_1e-6_per_K": 5.6, "mean_linear_expansion_by_temperature_1e-6_per_K": {"100 K": 1.8, "200 K": 4.2, "300 K": 5.6, "400 K": 6.4, "500 K": 6.8, "700 K": 7.2, "1000 K": 7.5, "1300 K": 7.6}, "mean_linear_expansion_from_300_to_1000_K_1e-6_per_K": 7.0, "fully_quasi_harmonic_expansion_at_300_K_1e-6_per_K": 5.7, "mean_gruneisen_parameter_at_300_K": 1.67, "mean_frequency_by_half_of_the_modes_cm-1": {"lower": 254, "upper": 605}, "gruneisen_parameter_by_half_of_the_modes": {"lower": 1.8, "upper": 1.4}, "part_of_mean_expansion_by_half_of_the_modes_1e-6_per_K": {"lower": 3.8, "upper": 1.8}, "thermal_pressure_at_300_K_MPa_per_K": 4.7, "zero_point_swelling_percent_of_volume": 0.67, "volume_at_300_K_Å3_per_atom": 10.5, "density_at_300_K_g_per_cm3": 7.37, "static_bulk_modulus_GPa": 284, "bulk_modulus_at_0_K_GPa": 278, "bulk_modulus_at_300_K_GPa": 275, "heat_capacity_at_constant_pressure_at_300_K_J_per_K_mol_atoms": 17.8, "specific_heat_at_300_K_J_per_g_K": 0.381, "electrons_part_of_heat_capacity_J_per_K_mol_atoms": 0.2, "calculated_wavevectors": [{"at": "q = (1/2, 1/4, 0)", "modes_as_cm-1_and_gruneisen_parameter": [[141, 2.3], [143, 1.1], [158, 2.6], [217, 2.37], [229, 1.14], [255, 2.32], [288, 1.39], [299, 1.76], [304, 1.68], [315, 1.87], [346, 1.67], [356, 1.51], [514, 1.78], [539, 1.51], [542, 1.6], [559, 1.38], [559, 1.41], [573, 1.24], [628, 1.75], [634, 1.14], [640, 1.3], [646, 1.17], [673, 1.51], [756, 1.4]]}]}, "structure": {"cell": {"a": 4.366}, "sites": [["Ti", "3c", 0, 0.5, 0.5], ["Ta", "1a", 0, 0, 0], ["C", "1b", 0.5, 0.5, 0.5], ["C", "3d", 0.5, 0, 0]], "relaxed_in": "r²SCAN", "starting_structure": "a calculated one, made by putting other elements into a structure from the Materials Project or the Crystallography Open Database and relaxing it with the learned potential PET-OMat"}, "ground_state": {"method": "r²SCAN", "program": "dft", "energy_above_hull_meV_per_atom": 0, "magnetic_order": "none"}, "notes_on_the_results": {"notes": ["The wavevectors were chosen by the learned potentials PET-OMAD and PET-MAD, which give 6.7 and 7.0 × 10⁻⁶/K for the mean coefficient at 300 K, on structures that the potentials relaxed and DFT didn't. In our tests such a set typically missed a denser one's mean coefficient by 1%, and one time in ten by 4%.", "No mode at these wavevectors has a negative Grüneisen parameter.", "In DFT the crystal has no imaginary mode at the wavevectors that were calculated for these numbers, near the volume that zero-point motion gives it. The electrons are smeared by 0.25 eV, which can hide an instability that comes from states near the Fermi level. The crystal is stable throughout the zone in the learned potentials PET-OMAD, PET-MAD and PET-OMat, on structures that the potentials relaxed and DFT didn't.", "A separate calculation of its harmonic spectrum, by frozen waves, found no imaginary mode at its own wavevectors."]}, "run_times": {"this_property": ["The learned potential PET-OMAD, relaxation, and quasi-harmonic phonons in supercells (8-atom unit cell): 73 s on 4 vCPUs (AMD EPYC).", "The learned potential PET-MAD, relaxation, and quasi-harmonic phonons in supercells (8-atom unit cell): 88 s on 4 vCPUs (AMD EPYC).", "The learned potential PET-OMat, relaxation, and quasi-harmonic phonons in supercells (8-atom unit cell): 68 s on 4 vCPUs (AMD EPYC).", "r²SCAN single point, 6 runs (8 atoms, 11×11×11 k-mesh): 8 to 13 s each on 4 vCPUs (Intel Xeon), summing to 54 s.", "r²SCAN single point, 8 runs (32 atoms, 96 k-points): 16 to 48 s each on 16 vCPUs, summing to 3.3 min.", "Together these used 71 vCPU-minutes."]}}